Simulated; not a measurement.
{"formula": "Zn4Se3S", "space_group": "P-43m", "property": "core-level shift in X-ray photoemission", "of": {"line": "S 2p", "reference": "2H-TaS₂, in space group 194"}, "method": {"name": "r²SCAN without spin–orbit coupling, with a core electron taken out of one atom in a supercell of 32 atoms, and the valence electrons relaxed (ΔSCF). Our own script subtracts the reference crystal's result", "program": "VASP 6.6.1, with our DFT code and pydefect 0.10.1 for a charged supercell's images", "known_error": "In our tests on 31 lines of mostly covalent crystals with a gap and no oxygen or halogen, it missed the measured shifts by 0.3 eV on average, usually too high, and by about 0.9 in diamond, AlN and ZnS, while in ionic oxides most shifts were about 1 eV too high."}, "notes": ["The hole leaves the supercell charged. The screening part includes a correction of +0.38 eV for its periodic images, with the electrons' permittivity of 6.2 that our DFT code gives in r²SCAN.", "Counted from the valence band's top, as the known error's measurements of such crystals are too, a shift tells as much of that top as of the atom's charge. Counted from the Fermi level, as most spectra are, the line would lie higher by up to that top's real distance from the conduction band. The top is r²SCAN's, whose error differs between kinds of state, so a small shift between two crystals with unlike tops may be the functional's.", "A positive shift is a higher binding energy than the reference's. The initial-state part is from the level's depth in the ground state, and the screening part is positive where the hole is screened less well than in the reference. Satellites, vibrations and surfaces are left out.", "The level's depth is from the crystal's own cell, and the screening part from two runs of the supercell with the same settings, with the hole and without. There the hole's atom is a species of its own, and the others may have softer PAW files.", "The reference was calculated at its measured structure.", "The remaining notes are on the crystal's structure and ground state.", "The gap in r²SCAN is typically 20 to 30% too narrow, by our tests."], "values": {"binding_energy_from_the_valence_band_top_eV": 161.24, "binding_energy_shift_eV": 0.43, "initial_state_part_eV": -0.21, "screening_part_eV": 0.64, "counted_from": "the valence band's top", "reference_counted_from": "the Fermi level"}, "structure": {"cell": {"a": 5.597}, "sites": [["Zn", "4e", 0.2436, 0.2436, 0.2436], ["Se", "3c", 0, 0.5, 0.5], ["S", "1a", 0, 0, 0]], "relaxed_in": "r²SCAN", "starting_structure": "an ordered model of a disordered alloy, made by putting other elements into a structure from the Materials Project or the Crystallography Open Database and relaxing it with the learned potential PET-OMat"}, "ground_state": {"method": "r²SCAN", "program": "our DFT code", "energy_above_hull_meV_per_atom": 7, "magnetic_order": "none"}, "run_times": {"this_property": ["Our DFT code, r²SCAN DFPT permittivity and Born charges with their ground state (8 atoms, 108 k-points, 108-point k-mesh for the density and further k-points of its own for the field's response): 41 s on 4 vCPUs (AMD EPYC).", "pydefect, image-charge correction: 2 s on 4 vCPUs (Intel Xeon).", "Its runs, timed or not, include those on its reference."]}}